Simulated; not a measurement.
{"formula": "Na6Zn(SO4)4·2H2O", "space_group": "P-1", "property": "electric field gradients and quadrupole couplings", "method": {"name": "r²SCAN", "program": "dft", "known_error": "In our tests on 74 crystals, 83 quadrupole couplings of various elements lay typically 10% from the measured ones, and within 25% four times in five, though small ones can be far off."}, "notes": ["The gradients are for atoms at rest. Vzz is the tensor's principal value of largest size. A coupling is the size of eQVzz/h, for the isotope's tabulated quadrupole moment Q (Stone, IAEA, INDC(NDS)-0833, 2021). A site's number counts its element's sites in the structure's order.", "Our tests had no ²H. Where water or a CH₃, NH₃ or NH₄ group turns, a measured coupling is an average, and can be far smaller.", "The remaining notes are on the crystal's structure and ground state.", "The gap in r²SCAN is typically 20 to 30% too narrow, by our tests."], "caution": "Some of these results are doubtful; see the notes after them.", "values": {"sites": {"Na1": {"Vzz_1e21_V_per_m2": 0.64, "asymmetry": 0.25, "Vzz_axis": "at 52° to its shortest bond (to O)", "isotope": "23Na", "quadrupole_coupling_size_MHz": 1.6, "highest_NQR_line_MHz": 0.808}, "Na2": {"Vzz_1e21_V_per_m2": -0.85, "asymmetry": 0.95, "Vzz_axis": "at 21° to its shortest bond (to O)", "isotope": "23Na", "quadrupole_coupling_size_MHz": 2.13, "highest_NQR_line_MHz": 1.21}, "Na3": {"Vzz_1e21_V_per_m2": -1.03, "asymmetry": 0.16, "Vzz_axis": "towards a neighbouring O", "isotope": "23Na", "quadrupole_coupling_size_MHz": 2.58, "highest_NQR_line_MHz": 1.3}, "Zn": {"Vzz_1e21_V_per_m2": -4.71, "asymmetry": 0.15, "isotope": "67Zn", "quadrupole_coupling_size_MHz": 13.9, "highest_NQR_line_MHz": 4.15}, "H1": {"Vzz_1e21_V_per_m2": 3.29, "asymmetry": 0.05, "isotope": "2H", "quadrupole_coupling_size_MHz": 0.227, "highest_NQR_line_MHz": 0.174}, "H2": {"Vzz_1e21_V_per_m2": 3.24, "asymmetry": 0.07, "isotope": "2H", "quadrupole_coupling_size_MHz": 0.224, "highest_NQR_line_MHz": 0.172}, "S1": {"Vzz_1e21_V_per_m2": 1.37, "asymmetry": 0.3, "isotope": "33S", "quadrupole_coupling_size_MHz": 2.3, "highest_NQR_line_MHz": 1.17}, "S2": {"Vzz_1e21_V_per_m2": 1.58, "asymmetry": 0.53, "isotope": "33S", "quadrupole_coupling_size_MHz": 2.65, "highest_NQR_line_MHz": 1.39}, "O1": {"Vzz_1e21_V_per_m2": 13.2, "asymmetry": 0.03, "isotope": "17O", "quadrupole_coupling_size_MHz": 8.18, "highest_NQR_line_MHz": 2.45}, "O2": {"Vzz_1e21_V_per_m2": 13.4, "asymmetry": 0.09, "isotope": "17O", "quadrupole_coupling_size_MHz": 8.32, "highest_NQR_line_MHz": 2.49}, "O3": {"Vzz_1e21_V_per_m2": -11.1, "asymmetry": 0.93, "isotope": "17O", "quadrupole_coupling_size_MHz": 6.88, "highest_NQR_line_MHz": 1.84}, "O4": {"Vzz_1e21_V_per_m2": 14.0, "asymmetry": 0.09, "isotope": "17O", "quadrupole_coupling_size_MHz": 8.68, "highest_NQR_line_MHz": 2.6}, "O5": {"Vzz_1e21_V_per_m2": 13.6, "asymmetry": 0.08, "isotope": "17O", "quadrupole_coupling_size_MHz": 8.39, "highest_NQR_line_MHz": 2.51}, "O6": {"Vzz_1e21_V_per_m2": 14.0, "asymmetry": 0.16, "isotope": "17O", "quadrupole_coupling_size_MHz": 8.67, "highest_NQR_line_MHz": 2.59}, "O7": {"Vzz_1e21_V_per_m2": 13.5, "asymmetry": 0.03, "isotope": "17O", "quadrupole_coupling_size_MHz": 8.33, "highest_NQR_line_MHz": 2.5}, "O8": {"Vzz_1e21_V_per_m2": 13.2, "asymmetry": 0.01, "isotope": "17O", "quadrupole_coupling_size_MHz": 8.15, "highest_NQR_line_MHz": 2.45}, "O9": {"Vzz_1e21_V_per_m2": 13.3, "asymmetry": 0.06, "isotope": "17O", "quadrupole_coupling_size_MHz": 8.23, "highest_NQR_line_MHz": 2.47}}}, "structure": {"cell": {"a": 6.033, "b": 6.759, "c": 10.076, "alpha": 109.38, "beta": 92.99, "gamma": 104.84}, "sites": [["Na", "2i", 0.0468, 0.4569, 0.6697], ["Na", "2i", 0.389, 0.1997, 0.4617], ["Na", "2i", 0.4424, 0.8128, 0.1044], ["Zn", "1a", 0, 0, 0], ["H", "2i", 0.0118, 0.2485, 0.8672], ["H", "2i", 0.0806, 0.3894, 0.0339], ["S", "2i", 0.123, 0.9415, 0.6746], ["S", "2i", 0.4445, 0.4058, 0.1996], ["O", "2i", 0.0152, 0.2773, 0.4236], ["O", "2i", 0.0141, 0.9017, 0.316], ["O", "2i", 0.0361, 0.734, 0.0388], ["O", "2i", 0.1744, 0.9307, 0.8189], ["O", "2i", 0.2655, 0.5211, 0.1967], ["O", "2i", 0.335, 0.1642, 0.1228], ["O", "2i", 0.348, 0.0146, 0.6279], ["O", "2i", 0.365, 0.5172, 0.8735], ["O", "2i", 0.4635, 0.5531, 0.6522]], "relaxed_in": "r²SCAN", "starting_structure": "a calculated one from the Materials Project"}, "ground_state": {"method": "r²SCAN", "program": "dft", "energy_above_hull_meV_per_atom": 0, "magnetic_order": "none"}, "notes_on_the_results": {"notes": ["Where the asymmetry is near 1, Vzz's sign and axis say little."]}, "run_times": {"this_property": ["r²SCAN single point with electric field gradients (33 atoms, 120 k-points): 16 s on 16 vCPUs (AMD EPYC)."]}}